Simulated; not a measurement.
{"formula": "K2Zn(CN)4", "space_group": "Fd-3m", "property": "the elastic constants, and the bulk, shear and Young's moduli", "method": {"name": "small strains, starting from the crystal as relaxed in rVV10", "program": "VASP 6.6.1", "run_in": "rVV10", "as_run": ["VASP strained the relaxed crystal, in rVV10."], "in_general": "The cell is strained slightly along each independent direction, its atoms are relaxed, and the elastic constants are read from the stresses, in the ground state's own method and magnetic order. The moduli are Hill's means for a dense polycrystal at 0 K. They say how a perfect crystal gives at first, and nothing of when it yields or breaks. Our DFT code, VASP or ABINIT gives the forces and stresses, and our own scripts fit the constants to them. Outside our DFT code they also relax the atoms, and they correct VASP's stress for its cutoff."}, "notes": ["VASP strained the relaxed crystal, in rVV10."], "structure": {"origin_choice": 2, "cell": {"a": 12.439}, "sites": [["K", "16c", 0, 0, 0], ["Zn", "8b", 0.375, 0.375, 0.375], ["C", "32e", 0.2816, 0.2816, 0.2816], ["N", "32e", 0.2273, 0.2273, 0.2273]], "relaxed_in": "rVV10", "starting_structure": "a calculated one from the Materials Project"}, "values": {"bulk_modulus_in_GPa": 21, "shear_modulus_in_GPa": 3, "Young's_modulus_in_GPa": 10}, "notes_on_the_results": {"notes": ["Elastic constants in GPa (atoms relaxed under strains of about 1%): C₁₁ = 28.1, C₁₂ = 17.8, C₄₄ = 2.7.", "A polycrystal, by Hill's mean: bulk modulus 21.2 GPa, shear modulus 3.5 GPa, Young's modulus 9.9 GPa, Poisson's ratio 0.42."]}, "run_times": {"this_calculation": ["The learned potential PET-OMat, finite-difference Hessian to precondition DFT's relaxation, 3 runs (22 atoms): 13 s each on 4 vCPUs (AMD EPYC), summing to 39 s.", "VASP, rVV10 relaxation in a fixed cell for the elastic constants, 3 runs (22 atoms, 4×4×4 k-mesh): from 3.2 min (2 steps) to 11 min (5 steps) on 32 vCPUs (AMD EPYC), summing to 24 min.", "Together these used 13 vCPU-hours."]}}